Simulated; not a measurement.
{"formula": "SrCu2GaSe4", "space_group": "I-42m", "property": "Bader charges", "method": {"name": "r²SCAN, with Bader's analysis of the density", "program": "our DFT code", "known_error": "In our tests on over 100 crystals, our DFT code's and VASP's mean charges of an element differed by 0.01 e in the median, and by about 0.3 e at most, in perchlorates, where our DFT code's match a calculation with all the electrons."}, "notes": ["A Bader charge is not an oxidation state: in a salt it's usually smaller, and in an alloy it also counts how the atoms share the space.", "Our own script averages the atoms' charges, and gives any maximum of the density on a bond between two like atoms of a non-metal or metalloid to those atoms.", "Electrons between the atoms, as in an electride, count as an atom's unless the density has a maximum there."], "structure": {"cell": {"a": 6.716, "c": 8.078}, "sites": [["Sr", "2a", 0, 0, 0], ["Cu", "4d", 0, 0.5, 0.25], ["Ga", "2b", 0, 0, 0.5], ["Se", "8i", 0.2054, 0.2054, 0.3258]], "relaxed_in": "r²SCAN", "starting_structure": "a calculated one from the Alexandria database"}, "values": {"mean_charges_e": {"Sr": 1.53, "Cu": 0.49, "Ga": 1.07, "Se": -0.9}, "mean_basin_volumes_Å3": {"Sr": 18.9, "Cu": 16.2, "Ga": 13.5, "Se": 29.4}}, "ground_state": {"method": "r²SCAN", "program": "our DFT code", "energy_above_hull_meV_per_atom": 76, "magnetic_order": "none"}, "run_times": {"this_property": ["Our DFT code, r²SCAN single point with Bader charges (8 atoms, 8×8×8 k-mesh): 30 s on 4 vCPUs (AMD EPYC)."]}}